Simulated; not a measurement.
{"formula": "PdGeF6", "space_group": "R-3", "property": "surface energy and band edges", "of": {"face": "(0 0 0 1)", "termination": "half a plane of Pd, with 3 F at 1.26 Å beneath it as cut"}, "method": {"name": "r²SCAN on a slab, with HSE06 for the band edges that are marked so", "program": "dft", "known_error": "Magnets with a gap are untested, and on ten faces of other crystals ionisation energies were on average 0.8 eV too low in r²SCAN and 0.4 eV off in HSE06, and up to 1.7 and 1.1 too low."}, "notes": ["The slab was started in the crystal's magnetic order, and no other was tried at the face.", "The band edges are the crystal's own, and leave out the face's states in the gap.", "The moments are sizes, for each element's outermost atoms, however deep those lie. Each is within a sphere whose radius is about 0.4 of its atom's shortest bond, so a change in that bond at the face changes the value by that alone.", "The cut leaves half of one plane on each side, and a face that ends in a whole plane can have very different values.", "The cut breaks 13.8 Pd–F (2.18 Å) bonds per nm², for the two new faces together.", "The slab's atoms weren't shaken in DFT, so any distortion that orders the orbitals at the face may have been missed. In our tests with a U on six faces whose ions have a choice of orbitals, shaking lowered two surface energies, by 12 and 23%.", "The slab is bare and stoichiometric. A learned potential (PET-OMat) chose its cut and starting positions, from which r²SCAN relaxed it, with its middle held. A reconstruction may have been missed.", "The remaining notes are on the crystal's structure and ground state.", "r²SCAN can choose the wrong magnetic order, or give one to a crystal that really has none."], "caution": "Some of these results are doubtful; see the notes after them.", "structure": {"cell": {"a": 5.009, "c": 13.786}, "sites": [["Pd", "3a", 0, 0, 0], ["Ge", "3b", 0, 0, 0.5], ["F", "18f", -0.0012, 0.2935, 0.5754]], "relaxed_in": "r²SCAN", "starting_structure": "a calculated one, made by putting other elements into a structure from the Materials Project or the Crystallography Open Database and relaxing it with the learned potential PET-OMat", "slab": {"atoms": 96, "thickness_A": 27.6, "surface_cell": {"a": 5.01, "b": 8.68, "gamma": 90.0}}}, "values": {"surface_energy_J_per_m2": 0.69, "ionisation_energy_eV": 8.86, "electron_affinity_eV": 6.34, "ionisation_energy_hse06_eV": 10.03, "electron_affinity_hse06_eV": 5.7, "gap_at_face_eV": 1.44, "filled_surface_states_above_valence_top_eV": 0.88, "empty_surface_states_below_conduction_bottom_eV": 0.2, "tensile_surface_stress_averaged_over_directions_N_per_m": -0.5, "outer_atoms_move_out_from_slab_middle_A": {"Pd": -1.14}, "moment_within_spheres_of_topmost_atoms_μB": {"Pd": 0.0}, "their_moment_within_spheres_in_the_crystal_μB": {"Pd": 1.47}}, "ground_state": {"method": "r²SCAN", "program": "dft", "energy_above_hull_meV_per_atom": 0, "magnetic_order": "antiferromagnetic"}, "notes_on_the_results": {"notes": ["Relaxing forms new Pd–F bonds of 2.02 Å in place of severed ones.", "It moves Pd atoms by up to 1.2 Å, so the values are of a face that has rearranged, and may no longer end as it was cut.", "The remaining notes are on the crystal's structure and ground state.", "Without a U, the gap in r²SCAN of a compound with moments on an open d shell can be several times too narrow."]}, "run_times": {"this_property": ["The learned potential PET-OMat, first guess at the structure, which DFT may not use (16 atoms): 10 s on 4 vCPUs (AMD EPYC).", "The learned potential PET-OMat, screening and relaxations of candidate slabs, 4 runs: from 97 s (at most 96 atoms, 1 face) to 10 min (at most 96 atoms, 11 faces) on 16 vCPUs, summing to 23 min.", "r²SCAN relaxation in a fixed cell, 6 runs (8 k-points, spin-polarised, cell with vacuum): from 65 s (48 atoms, 4 steps) to 1.7 min (80 atoms, 7 steps) on 16 vCPUs (AMD EPYC), summing to 8.0 min.", "r²SCAN single point, 4 runs (spin-polarised): from 17 s (16 atoms, 56 k-points) to 2.3 min (48 atoms, 8 k-points, cell with vacuum) on 4 vCPUs, summing to 3.4 min.", "r²SCAN single point, 8 runs (spin-polarised, cell with vacuum): from 27 s (48 atoms, 6 k-points) to 1.8 min (80 atoms, 12 k-points) on 16 vCPUs, summing to 8.3 min.", "r²SCAN single point with band energies, 3 runs (spin-polarised, cell with vacuum): from 2.5 min (80 atoms, 8 k-points, bands at 22 k-points) to 6.2 min (80 atoms, 12 k-points, bands at 22 k-points) on 16 vCPUs, summing to 12 min.", "r²SCAN single point with band energies (16 atoms, 32 k-points, bands at 1 k-point, spin-polarised): 8 s on 4 vCPUs (AMD EPYC).", "HSE06 single point (16 atoms, 32 k-points, spin-polarised): 16 s on 16 vCPUs (AMD EPYC).", "HSE06 single point, 3 runs (6 k-points, spin-polarised, cell with vacuum): from 2.2 min (48 atoms) to 6.9 min (64 atoms) on 16 vCPUs, summing to 13 min.", "Together these used 17 vCPU-hours.", "These runs were for 3 cuts of its faces together."]}}